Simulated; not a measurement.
{"formula": "CuWO4", "space_group": "P-1", "property": "phonon spectrum", "method": {"name": "harmonic phonons by finite displacements in r²SCAN", "program": "The DFT code for the forces and phonopy 4.13 for the interpolation, with our own scripts for the force constants and sums", "known_error": "In our tests of r²SCAN on magnetic insulators, mostly with a U, the highest optical frequency at Γ, without any longitudinal shift, was typically 1% from the measured one and at worst 35% (17 crystals), and the entropy, which lacks the spins' part, up to 22% too low (4)."}, "notes": ["The force constants are from frozen waves at 8 distinct wavevectors, on a superlattice that is at least 9 Å across.", "The LO–TO splitting is from Born charges and ε∞ found by perturbation theory with PBEsol+U, on the crystal as relaxed in PBEsol+U, so the longitudinal modes and the highest frequency are less sure than the rest.", "The optical frequencies at Γ are without the shift of the longitudinal modes.", "On a superlattice under 10 Å across the displacements may be off by 5% or more, since it has few of the long waves on which they rest.", "The sums over the modes are given whether or not the crystal survives to each temperature, and leave out anharmonicity, thermal expansion and the spins' part.", "An instability between the calculated wavevectors could be missed, as could a weak one to a uniform strain.", "The Debye temperature is that of a Debye spectrum with the same mean frequency, and can lie far from the usual one, which rests on the sound waves.", "The dispersion's lines are in the reciprocal axes of the conventional cell, and run from Γ up to the wave that doubles the primitive cell. A point with * is interpolated, which is least sure for the lowest branches, and can make a real mode imaginary. At ζ = 0 the longitudinal modes have their shift for that direction. On a superlattice under 10 Å across, a low mode with * can be off by half or more, as one was in our test of HfVGe.", "Wavevectors q are in the reciprocal axes of the conventional cell.", "The values leave out spin–orbit coupling.", "The remaining notes are on the crystal's structure and ground state.", "r²SCAN can choose the wrong magnetic order, or give one to a crystal that really has none."], "caution": "The crystal's structure or ground state is in some doubt; see the notes after the results.", "structure": {"cell": {"a": 4.721, "b": 4.873, "c": 5.872, "alpha": 87.89, "beta": 82.12, "gamma": 87.03}, "sites": [["Cu", "2i", 0.0066, 0.2471, 0.3448], ["W", "2i", 0.4779, 0.2551, 0.8278], ["O", "2i", 0.2348, 0.9038, 0.3806], ["O", "2i", 0.249, 0.4298, 0.6492], ["O", "2i", 0.2836, 0.9482, 0.9104], ["O", "2i", 0.2852, 0.4295, 0.1202]], "relaxed_in": "r²SCAN", "starting_structure": "a measured one from the Crystallography Open Database"}, "values": {"has_imaginary_modes": false, "highest_frequency_cm-1": 938, "optical_frequencies_at_gamma_cm-1": [95, 112, 123, 146, 169, 179, 193, 225, 226, 258, 279, 285, 297, 299, 317, 336, 351, 365, 399, 410, 410, 462, 476, 525, 538, 547, 665, 667, 733, 753, 785, 887, 895], "highest_longitudinal_frequency_at_gamma_cm-1": 938, "frequencies_at_zone_boundary_cm-1": {"q = (0, 0, 1/2)": [59, 61, 79, 96, 118, 121, 144, 166, 198, 205, 230, 231, 256, 268, 277, 294, 303, 310, 346, 371, 379, 389, 406, 424, 457, 483, 525, 544, 585, 657, 713, 739, 777, 799, 886, 905], "q = (1/2, 0, 0)": [61, 77, 84, 120, 123, 142, 144, 181, 201, 202, 223, 234, 237, 247, 260, 286, 295, 304, 325, 349, 367, 393, 403, 456, 464, 479, 522, 551, 565, 632, 710, 737, 768, 822, 883, 912], "q = (1/2, 0, 1/2)": [67, 78, 94, 114, 121, 124, 142, 164, 184, 205, 235, 241, 254, 256, 267, 283, 286, 317, 333, 352, 365, 409, 416, 426, 466, 474, 522, 556, 557, 665, 681, 757, 759, 810, 889, 914], "q = (0, 1/2, 0)": [71, 79, 103, 118, 121, 124, 146, 163, 198, 207, 238, 244, 247, 257, 258, 274, 282, 318, 342, 343, 384, 388, 402, 428, 490, 491, 516, 547, 595, 654, 668, 744, 809, 818, 890, 895], "q = (1/2, 1/2, 1/2)": [79, 81, 96, 101, 122, 132, 151, 152, 192, 198, 225, 243, 246, 262, 268, 308, 320, 324, 331, 349, 370, 395, 402, 428, 475, 484, 524, 539, 588, 657, 669, 750, 792, 793, 878, 906], "q = (0, 1/2, 1/2)": [84, 85, 94, 106, 132, 136, 160, 185, 201, 203, 211, 223, 239, 268, 275, 277, 280, 340, 352, 360, 368, 377, 410, 442, 467, 484, 512, 543, 560, 671, 703, 728, 801, 801, 895, 898], "q = (1/2, 1/2, 0)": [85, 93, 98, 116, 118, 119, 166, 172, 181, 205, 208, 232, 250, 269, 290, 295, 304, 326, 327, 332, 358, 410, 414, 437, 446, 495, 519, 547, 552, 665, 687, 771, 780, 788, 894, 896]}, "dispersion_cm-1": {"(ζ, 0, 0)": {"ζ = 0": [0, 0, 0, 95, 123, 123, 146, 169, 179, 193, 226, 231, 258, 285, 290, 297, 305, 317, 342, 351, 365, 399, 409, 410, 464, 476, 532, 547, 559, 665, 713, 733, 785, 804, 895, 914], "ζ = 1/4*": [34, 55, 88, 98, 112, 129, 145, 177, 186, 201, 221, 230, 244, 272, 287, 296, 299, 313, 319, 354, 364, 394, 407, 431, 469, 478, 536, 542, 553, 659, 711, 728, 778, 814, 890, 914], "ζ = 1/2": [61, 77, 84, 120, 123, 142, 144, 181, 201, 202, 223, 234, 237, 247, 260, 286, 295, 304, 325, 349, 367, 393, 403, 456, 464, 479, 522, 551, 565, 632, 710, 737, 768, 822, 883, 912]}, "(0, ζ, 0)": {"ζ = 0": [0, 0, 0, 95, 112, 123, 146, 177, 179, 193, 226, 236, 273, 285, 294, 297, 308, 317, 344, 361, 365, 399, 410, 410, 476, 492, 528, 547, 600, 665, 670, 733, 785, 850, 891, 895], "ζ = 1/4*": [48, 52, 92, 106, 109, 131, 143, 155, 189, 202, 232, 238, 260, 274, 279, 281, 300, 325, 326, 359, 380, 392, 397, 426, 481, 493, 521, 548, 598, 661, 666, 739, 795, 836, 889, 897], "ζ = 1/2": [71, 79, 103, 118, 121, 124, 146, 163, 198, 207, 238, 244, 247, 257, 258, 274, 282, 318, 342, 343, 384, 388, 402, 428, 490, 491, 516, 547, 595, 654, 668, 744, 809, 818, 890, 895]}, "(0, 0, ζ)": {"ζ = 0": [0, 0, 0, 95, 123, 125, 146, 169, 179, 193, 226, 227, 261, 279, 285, 297, 303, 317, 336, 365, 395, 399, 410, 412, 462, 476, 525, 547, 590, 665, 710, 733, 785, 795, 895, 903], "ζ = 1/4*": [32, 42, 70, 95, 111, 121, 153, 162, 193, 201, 220, 238, 254, 273, 281, 295, 305, 315, 340, 368, 383, 395, 407, 421, 460, 479, 525, 546, 587, 661, 712, 736, 781, 797, 890, 904], "ζ = 1/2": [59, 61, 79, 96, 118, 121, 144, 166, 198, 205, 230, 231, 256, 268, 277, 294, 303, 310, 346, 371, 379, 389, 406, 424, 457, 483, 525, 544, 585, 657, 713, 739, 777, 799, 886, 905]}}, "density_of_states": {"bin_width_cm-1": 50, "percent_of_modes": [1, 8, 10, 7, 10, 10, 8, 7, 6, 5, 5, 3, 1, 5, 2, 4, 2, 3, 2]}, "mean_frequency_cm-1": 384, "mean_frequency_by_element_cm-1": {"Cu": 198, "W": 193, "O": 478}, "debye_temperature_of_the_mean_frequency_K": 736, "widest_gap_cm-1": 27, "branch_groups": [{"branches": 26, "range_cm-1": [0, 502], "kinetic_energy_percent": {"O": 56, "Cu": 23, "W": 21}}, {"branches": 8, "range_cm-1": [510, 849], "kinetic_energy_percent": {"O": 95}}, {"branches": 2, "range_cm-1": [876, 938], "kinetic_energy_percent": {"O": 96}}], "zero_point_energy_meV_per_atom": 71.3, "vibrational_free_energy_meV_per_atom": {"50 K": 71, "100 K": 70, "200 K": 60, "298 K": 44, "600 K": -41, "1000 K": -207}, "vibrational_entropy_J_per_K_mol_atoms": {"50 K": 1.4, "100 K": 4.9, "200 K": 12.6, "298 K": 19.2, "600 K": 33.8, "1000 K": 45.8}, "isochoric_heat_capacity_J_per_K_mol_atoms": {"50 K": 2.9, "100 K": 7.7, "200 K": 14.6, "298 K": 18.4, "600 K": 22.8, "1000 K": 24.1}, "isochoric_specific_heat_at_298_K_J_per_g_K": 0.355, "mean_on_site_force_constant_N_per_m": {"Cu": 186, "W": 725, "O": 261}, "rms_displacement_along_one_axis_at_298_K_Å": {"Cu": 0.086, "W": 0.066, "O": 0.084}, "rms_displacement_along_one_axis_at_0_K_Å": {"Cu": 0.042, "W": 0.028, "O": 0.054}, "rms_displacement_by_axis_at_298_K_Å": {"Cu": {"a": 0.086, "b": 0.08, "c": 0.098}, "W": {"a": 0.066, "b": 0.064, "c": 0.069}, "O": {"a": 0.083, "b": 0.081, "c": 0.09}}}, "measured": ["Measured: highest zone-centre phonon 906 cm⁻¹ (single crystal, Raman scattering).", "Measured: highest zone-centre phonon 905.9 cm⁻¹ (single crystal, Raman scattering).", "Measured: standard entropy 129 J/(mol K), or 21.5 J/(K·mol of atoms) (298 K).", "Measured: standard entropy 129 J/(mol K) (298 K)."], "ground_state": {"method": "r²SCAN", "program": "dft", "energy_above_hull_meV_per_atom": 4, "magnetic_order": "antiferromagnetic"}, "notes_on_the_results": {"notes": ["The zone's boundary is listed only where a wave doubles the cell. The softest mode there has 73% of its kinetic energy on W and 20% on O.", "The forces are those of its calculated antiferromagnetic order at 0 K.", "The remaining notes are on the crystal's structure and ground state.", "Without a U, the gap in r²SCAN of a compound with moments on an open d shell can be several times too narrow."]}, "run_times": {"this_property": ["r²SCAN single point, 163 runs (spin-polarised): from 30 s (24 atoms, 96 k-points) to 3.1 min (48 atoms, 48 k-points) on 16 vCPUs, summing to 3.5 h.", "PBEsol+U single point, 4 runs (24 atoms, spin-polarised): from 13 s (24 k-points, light settings) to 38 s (36 k-points) on 4 vCPUs (AMD EPYC), summing to 97 s.", "PBEsol+U single point (24 atoms, 150 k-points, spin-polarised): 19 s on 16 vCPUs (AMD EPYC).", "PBEsol+U search for the lowest filling of the orbitals, 2 runs (24 atoms, 12 k-points, spin-polarised, light settings): 12 to 32 s each on 4 vCPUs (AMD EPYC).", "PBEsol+U relaxation (24 atoms, 36 k-points, spin-polarised, 10 steps): 44 s on 16 vCPUs (AMD EPYC).", "PBEsol+U single point with band energies, 3 runs (24 atoms, 150 k-points, spin-polarised): from 22 s (bands at 53 k-points) to 41 s (bands at 156 k-points) on 16 vCPUs (AMD EPYC), summing to 87 s.", "PBEsol+U DFPT permittivity and Born charges with their ground state (24 atoms, 60 k-points, 144-point k-mesh for the field's response in a reduced basis, spin-polarised): 4.5 min on 16 vCPUs (AMD EPYC).", "phonopy, phonon spectrum and thermal properties from given force constants (12 atoms): 17 s on 4 vCPUs (Intel Xeon).", "phonopy, phonon density of states from given force constants (12 atoms): 9 s on 4 vCPUs (Intel Xeon).", "phonopy, phonon dispersion from given force constants (12 atoms): 2 s on 4 vCPUs (Intel Xeon).", "Together these used 58 vCPU-hours."]}}